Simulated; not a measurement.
{"formula": "AgAlTeSe", "space_group": "I2_12_12_1", "property": "point defect", "of": {"defect": "Te on Se's site"}, "method": {"name": "HSE06 supercell at one k-point, with the atoms held where r²SCAN+rVV10 left them after a search in PBEsol, and corrected for its size", "program": "VASP 6.6.1, with our DFT code for the band gap and the permittivities, and pydefect 0.10.1 for the correction"}, "notes": ["Charges from +2 to −2 were calculated, in a supercell of 48 atoms whose images lie 11.4 Å apart. There, at one mean-value k-point, away from Γ, VASP relaxed 13 defect structures with PBEsol, and then, with r²SCAN+rVV10, the best at each charge that the defect held. A relaxation stops, often at its first step in the second functional, once it is predicted to gain under 4 meV more in the first or 8 meV in the second, and that gain is counted. One that runs out of steps may have up to 50 meV left. The size correction (after Kumagai and Oba) uses a static permittivity of 8.8 to 9.2 by axis.", "An electron that might trap itself beside it wasn't sought. Only the nearest neighbours are listed, so longer bonds may be left out.", "The remaining notes are on the crystal's structure and ground state.", "r²SCAN+rVV10 puts Cu's and Ag's filled d levels too high, so such a compound's gap is typically 0.6 to 1.1 eV too narrow, and can close.", "With spin–orbit coupling a gap in r²SCAN+rVV10 is usually too narrow, so it needn't be nearer the real one than the gap without."], "values": {"host_band_gap_eV": 2.07, "stable_charges": [0], "transition_levels": []}, "structure": {"cell": {"a": 6.078, "b": 6.281, "c": 11.382}, "sites": [["Ag", "4c", 0, 0.25, 0.1107], ["Al", "4c", 0, 0.25, 0.6164], ["Te", "4a", 0.7328, 0, 0.25], ["Se", "4b", 0.25, 0.9593, 0]], "relaxed_in": "r²SCAN+rVV10", "starting_structure": "a calculated one, made by putting other elements into a structure from the Materials Project or the Crystallography Open Database and relaxing it with the learned potential PET-OMat"}, "ground_state": {"method": "r²SCAN+rVV10", "program": "our DFT code", "energy_above_hull_meV_per_atom": 27, "magnetic_order": "none"}, "notes_on_the_results": {"notes": ["VASP then ran HSE06 on two of the defect's structures and on the perfect cell, with the atoms held. Those are the states that were stable in r²SCAN or might become so, and the hybrid hasn't tested any other charge. The valence-band top is the perfect cell's highest level, moved by r²SCAN's step from its k-point to the true top, and the gap of 2.1 eV is HSE06's by our DFT code. These values leave out spin–orbit coupling, which narrows the ground state's gap by 0.14 eV.", "The defect is neutral at every Fermi level, with no level found in the gap. No positive state was found to be stable in the gap (though the crossing (+1/0) lies only 0.02 eV inside the valence band). No negative state was found to be stable in the gap.", "Counting from the valence-band top, the study from r²SCAN+rVV10's energies, in the same gap, has no level in the gap.", "At a charge of 0, it has 2 Al at 2.59 Å and 2 Ag at 2.77 Å, where Se had 2 Al at 2.41 Å and 2 Ag at 2.69 Å."], "on_the_method": {"known_error": "This sort of defect wasn't checked systematically, but donors' levels deeper than 0.1 eV were 0.3 eV from measured ones on average, and anion vacancies' 0.5 eV."}}, "run_times": {"this_property": ["Our DFT code, r²SCAN single point, 2 runs (8 atoms): 12 s (48 k-points) and 19 s (180 k-points) on 4 vCPUs (AMD EPYC).", "Our DFT code, r²SCAN single point with band energies, 2 runs (8 atoms, 48 k-points): 9 s (bands at 4 k-points) and 21 s (bands at 76 k-points) on 4 vCPUs (AMD EPYC).", "Our DFT code, HSE06 single point with band energies (8 atoms, 48 k-points, bands at 2 k-points): 57 s on 16 vCPUs (AMD EPYC).", "Our DFT code, r²SCAN single point with band energies (8 atoms, 5×5×5 k-mesh, bands at 4 k-points): 12 s on 4 vCPUs (AMD EPYC).", "Our DFT code, r²SCAN DFPT Γ-point phonons, permittivity and Born charges with their ground state (8 atoms, 72 k-points, 6×6×6 k-mesh for the density and further k-points of its own for the field's response): 56 s on 16 vCPUs (AMD EPYC).", "pydefect, finite-size charge corrections, 13 runs: 2 to 3 s each on 4 vCPUs (Intel Xeon), summing to 29 s.", "Its runs, timed or not, include those on the perfect crystal, and the semilocal search for the defect's structures."]}}